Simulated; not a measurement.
{"property": "energy of a planar fault", "host": "InN", "host_structure": "wurtzite", "fault": "I2 stacking fault on (0 0 0 1)", "series": ["The I2 stacking fault on (0 0 0 1) in wurtzite crystals", "Planar faults in wurtzite InN"], "definition": "The energy is the excess over the perfect crystal, for each unit of the fault's area.", "method": "r²SCAN, with plane waves and PAW, in a periodic cell of 36 atoms with no vacuum, and one fault in its 52 Å. The stacking defines the structure, so none was searched for. The atoms and the cell relaxed along the normal, keeping the threefold symmetry. The plane waves faded out smoothly about a cutoff of 510 eV, with Gaussian smearing of 0.01 eV, and energies are taken to zero width. It was relaxed on 8×8×1 (generalised) k-points, and its energy is on 13×13×1 (generalised). The DFT code's search for lower electronic states ran on each final structure, and included magnetic ones. HSE06, PBEsol and LDA repeated it as single points on r²SCAN's structures, at 480, 480 and 480 eV. The structures were scaled by 0.998 for PBEsol and 0.988 for LDA, which brings the pure host to that functional's own volume. HSE06 took the coarser mesh, and its energies add r²SCAN's change from that to the finer one. TASK gave band edges alone. There is no spin–orbit coupling, and no vibration or temperature. Neighbours are listed out to 2.64 Å, or to 1.22 times the nearest one's distance if that is more.", "known_errors": "Against measured intrinsic, I2 and single Shockley faults in 20 semiconductors, the median error was 10% (6 mJ/m²) in r²SCAN, 11% in HSE06, 18% in PBEsol and 29% in LDA. r²SCAN missed by a factor of 1.7 to 4.6 in ZnO, where it was low, and in GaN, InN, BeO, ZnS and ZnSe, where it was high. Other stackings' energies weren't checked. Cells half as long again moved 14 faults' energies by 1.2 mJ/m² (0.5%) on average, and at most by 9 (2.5%).", "fault_energy_mJ_per_m2": {"r2SCAN": 84.0, "HSE06": 101, "PBEsol": 68.8, "LDA": 68.9}, "agreement": "The methods agree on the sign. They span 32.2, or 40% of their mean size.", "band_edges": {"about": "These are one-electron levels of the repeated cell, with no exciton. Each shift is from the perfect crystal's edge, aligned by the atoms' potentials midway between faults, and a narrowing over the gap means that the bands overlap. r²SCAN looked for the edges at the crystal's valleys and along lines of the plane's zone, and the other functionals took its best k-points, which are in the cell's first two reciprocal vectors. A share is a level's within 7 Å of a fault's middle, where 28% of the atoms lie. A level that the fault binds weakly or repels depends on the faults' spacing, and on the field that their steps of potential leave between them. A shift away from the gap comes from the repetition, and a lone fault has none. Against 12 measured falls of an exciton's energy at stacking faults, HSE06's narrowing had a median error of 23% (0.03 eV). It was within 15% for six of seven faults in 4H-SiC and 78% too large for the (4,1) fault, and 31 to 52% too small in GaN, ZnO and GaAs. Other boundaries' levels weren't checked. Cells half as long again moved five narrowings by 0.02 eV (14%) on average, and more than doubled 3C-SiC's, which is polar.", "HSE06": {"perfect_gap_eV": 0.679, "narrowing_eV": 0.078, "last_filled_level": {"shift_eV": 0.046, "share_near_a_fault": 0.4, "k_in_the_plane": [0.0, 0.0]}, "first_empty_level": {"shift_eV": -0.032, "share_near_a_fault": 0.32, "k_in_the_plane": [0.0, 0.0]}}, "r2SCAN": {"perfect_gap_eV": 0.08, "narrowing_eV": 0.058, "last_filled_level": {"shift_eV": 0.038, "share_near_a_fault": 0.4, "k_in_the_plane": [0.0, 0.0]}, "first_empty_level": {"shift_eV": -0.02, "share_near_a_fault": 0.29, "k_in_the_plane": [0.0, 0.0]}}, "TASK": {"perfect_gap_eV": 0.597, "narrowing_eV": 0.086, "last_filled_level": {"shift_eV": 0.051, "share_near_a_fault": 0.4, "k_in_the_plane": [0.0, 0.0]}, "first_empty_level": {"shift_eV": -0.035, "share_near_a_fault": 0.33, "k_in_the_plane": [0.0, 0.0]}}, "agreement_on_the_narrowing": "The methods agree on the sign. They span 0.028, or 38% of their mean size."}, "rise_in_an_electron's_potential_energy_across_the_fault_towards_the_cation_face_eV": {"r2SCAN": -0.19, "HSE06": -0.228, "PBEsol": -0.165, "LDA": -0.167}, "at_the_fault_r2SCAN": {"energy_for_each_cell_of_the_plane_meV": 57.1, "area_of_that_cell_ang2": 10.9, "on_the_coarser_mesh_mJ_per_m2": 84.1, "expansion_along_the_normal_ang": 0.038, "before_relaxing_mJ_per_m2": 86.0, "layers_by_cubic_or_hexagonal_stacking": "hhhhhhhhcchhhhhhhh", "nearest_inequivalent_atoms": [{"element": "In", "height_ang": -5.39, "stacking": "hexagonal", "neighbours_ang": "3 N at 2.162, 1 N at 2.169", "bader_charge_e": 1.55}, {"element": "N", "height_ang": -3.22, "stacking": "hexagonal", "neighbours_ang": "3 In at 2.163, 1 In at 2.169", "bader_charge_e": -1.54}, {"element": "In", "height_ang": -2.53, "stacking": "cubic", "neighbours_ang": "3 N at 2.163, 1 N at 2.175", "bader_charge_e": 1.55}, {"element": "N", "height_ang": -0.35, "stacking": "cubic", "neighbours_ang": "3 In at 2.165, 1 In at 2.175", "bader_charge_e": -1.54}, {"element": "In", "height_ang": 0.35, "stacking": "cubic", "neighbours_ang": "3 N at 2.165, 1 N at 2.175", "bader_charge_e": 1.54}, {"element": "N", "height_ang": 2.52, "stacking": "cubic", "neighbours_ang": "3 In at 2.164, 1 In at 2.175", "bader_charge_e": -1.54}, {"element": "In", "height_ang": 3.22, "stacking": "hexagonal", "neighbours_ang": "3 N at 2.164, 1 N at 2.169", "bader_charge_e": 1.54}, {"element": "N", "height_ang": 5.39, "stacking": "hexagonal", "neighbours_ang": "3 In at 2.162, 1 In at 2.169", "bader_charge_e": -1.55}]}, "perfect_crystal_r2SCAN": {"space_group": "P6_3mc (186)", "unstrained_cell_to_which_the_indices_refer": {"a_ang": 3.548, "b_ang": 3.548, "c_ang": 5.722, "alpha": 90.0, "beta": 90.0, "gamma": 120.0}, "bulk_modulus_at_fixed_shape_and_sites_GPa": 140, "unstrained_gap_eV": 0.08, "atoms": [{"element": "N", "neighbours_ang": "3 In at 2.161, 1 In at 2.171", "bader_charge_e": -1.55}, {"element": "In", "neighbours_ang": "3 N at 2.161, 1 N at 2.171", "bader_charge_e": 1.55}]}, "structure_r2SCAN": {"space_group": "R3m (160)", "cell_ang": [[3.548, 0.0, 0.0], [1.774, 3.072, 0.0], [-1.774, -1.024, 51.537]], "atoms_ang": ["In 0.000 0.000 -0.018", "N 0.000 0.000 2.151", "In 3.548 2.048 2.843", "N 3.548 2.048 5.013", "In 0.000 0.000 5.704", "N 0.000 0.000 7.874", "In 3.548 2.048 8.566", "N 3.548 2.048 10.736", "In 0.000 0.000 11.427", "N 0.000 0.000 13.597", "In 3.548 2.048 14.289", "N 3.548 2.048 16.459", "In 0.000 0.000 17.151", "N 0.000 0.000 19.320", "In 3.548 2.048 20.012", "N 3.548 2.048 22.181", "In 0.000 0.000 22.877", "N 0.000 0.000 25.052", "In 1.774 1.024 25.754", "N 1.774 1.024 27.929", "In 3.548 2.048 28.627", "N 3.548 2.048 30.796", "In 1.774 1.024 31.488", "N 1.774 1.024 33.658", "In 3.548 2.048 34.350", "N 3.548 2.048 36.519", "In 1.774 1.024 37.211", "N 1.774 1.024 39.381", "In 3.548 2.048 40.073", "N 3.548 2.048 42.243", "In 1.774 1.024 42.934", "N 1.774 1.024 45.104", "In 3.548 2.048 45.796", "N 3.548 2.048 47.965", "In 1.774 1.024 48.657", "N 1.774 1.024 50.827"]}, "run_times": ["r²SCAN relaxation of the perfect crystal, in the DFT code (4 atoms): 14 s on 8 vCPUs (AMD EPYC).", "r²SCAN relaxation of a fault, with single points of it and of the perfect crystal, in the DFT code (36 atoms): 188 s on 16 vCPUs (AMD EPYC).", "HSE06 single points on r²SCAN's structures, in the DFT code (36 atoms): 32 s on one H100.", "PBEsol search for the perfect crystal's volume, in the DFT code (4 atoms): 5 s on 8 vCPUs (AMD EPYC).", "PBEsol single points on r²SCAN's structures, in the DFT code (36 atoms): 115 s on 16 vCPUs (AMD EPYC).", "LDA search for the perfect crystal's volume, in the DFT code (4 atoms): 6 s on 8 vCPUs (AMD EPYC).", "LDA single points on r²SCAN's structures, in the DFT code (36 atoms): 107 s on 16 vCPUs (AMD EPYC).", "TASK single points on r²SCAN's structures, in the DFT code (36 atoms): 216 s on 16 vCPUs (AMD EPYC)."]}